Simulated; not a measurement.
{"formula": "CrNiPdPt", "space_group": "I-4m2", "property": "relaxed structure and formation energy", "method": {"name": "r²SCAN", "program": "dft", "known_error": "On magnetic metals in our tests, it missed measured formation enthalpies by 0.08 eV per atom and volumes by 2% on average. Its competing phases and elements may have used any of our builds. Put on one zero, their energies agreed within 0.13 meV per atom in nine of ten, but about one magnetic run in fifty ended in another state."}, "notes": ["A learned potential took the relaxation's first steps, and DFT finished it. No distortion of lower symmetry was looked for, except any that an order of spins or orbitals brings, so the crystal may be unstable against one.", "The values with spin–orbit coupling rest on a further run, with no atom moved and the spins started along c. All the others leave it out.", "The hull is built from a list of measured and predicted phases of these elements, in the same method. Most of those were relaxed by a learned potential and then loosely by DFT, which in a few left the potential's cell as it was.", "In our tests the cohesive energies of 22 transition metals missed by 0.4 eV per atom on average, and a compound carries its elements' errors in proportion.", "The states at the Fermi level are averaged over about 0.1 eV.", "Our list of phases has no other structure of this formula, so none was compared.", "r²SCAN puts the magnetic metals Cr, Fe and Co too low in energy beside many of their compounds, so one that has been made can seem unstable, most of all where that element is among its competing phases. In our tests, the formation energies of CoSb, Co₂P, Zr₂Co, HfCo₂, FeGe, FeSi and Cr₃Si lay about 0.1 to 0.2 eV per atom above measured ones, but those of Pt's alloys with Cr or Fe (CrPt₃, FePt, FePt₃ and Fe₃Pt) lay about as far below.", "r²SCAN can give a metal moments that are too large, or that the real one lacks, and can choose the wrong order."], "values": {"formation_energy_eV_per_atom": -0.187, "energy_above_hull_meV_per_atom": 60, "cohesive_energy_eV_per_atom": 4.67, "band_gap_eV": 0.0, "states_at_fermi_level_per_eV_per_atom": 0.9, "unenhanced_sommerfeld_coefficient_mJ_per_K2_per_mol_of_atoms": 2.12, "density_g_per_cm3": 12.54, "volume_Å3_per_atom": 13.65, "magnetic_order": "antiferromagnetic", "kind_of_order_is_decided_in_this_method": true, "net_moment_μB_per_formula_unit": 0.0, "formation_energy_with_spin_orbit_eV_per_atom": -0.182, "band_gap_with_spin_orbit_eV": 0.0, "states_at_fermi_level_with_spin_orbit_per_eV_per_atom": 0.9, "dimensions_of_bonding": 3, "is_polar": false, "nearest_neighbours_Å": {"Cr–Pd": 2.66, "Cr–Pt": 2.66, "Ni–Pd": 2.66}, "neighbours": {"Cr": "4 Pd at 2.66 Å, 4 Pt at 2.66 Å and 4 Ni at 2.72 Å [cuboctahedron]", "Ni": "4 Pd at 2.66 Å, 4 Pt at 2.66 Å and 4 Cr at 2.72 Å [cuboctahedron]", "Pd": "4 Cr at 2.66 Å, 4 Ni at 2.66 Å and 4 Pt at 2.72 Å [cuboctahedron]", "Pt": "4 Cr at 2.66 Å, 4 Ni at 2.66 Å and 4 Pd at 2.72 Å [cuboctahedron]"}, "shortest_distances_of_other_pairs_Å": {"Cr–Cr": 3.85, "Ni–Ni": 3.85, "Pd–Pd": 3.85, "Pt–Pt": 3.85}, "lowest_mixture_of_other_formulas": [{"formula": "CrPt", "space_group": "P4/mmm", "share_of_atoms": 0.5, "formation_energy_eV_per_atom": -0.477, "structure_is_from": "the Materials Project"}, {"formula": "NiPd3", "space_group": "P4/mmm", "share_of_atoms": 0.333, "formation_energy_eV_per_atom": -0.023, "structure_is_by_analogy": true}, {"formula": "Ni", "share_of_atoms": 0.167}], "energy_above_that_mixture_meV_per_atom": 60}, "structure": {"cell": {"a": 3.849, "c": 7.368}, "sites": [["Cr", "2a", 0, 0, 0], ["Ni", "2b", 0, 0, 0.5], ["Pd", "2c", 0, 0.5, 0.25], ["Pt", "2d", 0, 0.5, 0.75]], "relaxed_in": "r²SCAN", "before_relaxation": {"source": "a calculated one from the Alexandria database", "space_group": "I-4m2", "cell": {"a": 3.851, "c": 7.411}, "sites": [["Cr", "2a", 0, 0, 0], ["Ni", "2b", 0, 0, 0.5], ["Pd", "2c", 0, 0.5, 0.25], ["Pt", "2d", 0, 0.5, 0.75]]}}, "notes_on_the_results": {"notes": ["The formation energy is relative to antiferromagnetic bcc Cr, ferromagnetic fcc Ni, fcc Pd (ferromagnetic in r²SCAN, unlike the real metal; the moments lower that metal by about 10 meV per Pd atom) and fcc Pt."]}, "run_times": {"relaxation_and_ground_state": ["The learned potential PET-OMat, first guess at the structure, which DFT may not use (4 atoms): 9 s on 4 vCPUs (AMD EPYC).", "r²SCAN single point, 10 runs: from 6 s (4 atoms, 600 k-points, light settings) to 49 s (16 atoms, 147 k-points, spin-polarised, light settings) on 4 vCPUs (AMD EPYC), summing to 3.4 min.", "r²SCAN single point, 2 runs (spin-polarised): 23 s (8 atoms, 810 k-points) and 26 s (16 atoms, 256 k-points, light settings) on 16 vCPUs (AMD EPYC).", "r²SCAN relaxation (4 atoms, 800 k-points, spin-polarised, 7 steps): 2.7 min on 4 vCPUs (AMD EPYC).", "r²SCAN single point (4 atoms, 600 k-points, spin-polarised, light settings): 25 s on 4 vCPUs (AMD EPYC).", "r²SCAN relaxation, 4 runs (spin-polarised): from 21 s (8 atoms, 384 k-points, 5 steps) to 47 s (16 atoms, 192 k-points, 5 steps) on 16 vCPUs (AMD EPYC), summing to 1.9 min.", "r²SCAN single point with band energies (8 atoms, 810 k-points, bands at 329 k-points, spin-polarised): 46 s on 16 vCPUs (AMD EPYC).", "r²SCAN single point with density of states (8 atoms, 216 k-points, 1,728-point k-mesh for the density of states, spin-polarised): 25 s on 16 vCPUs (AMD EPYC).", "r²SCAN+SOC single point with density of states (8 atoms, 216 k-points, 1,728-point k-mesh for the density of states): 76 s on 16 vCPUs (AMD EPYC).", "Together these used 1.8 vCPU-hours."]}}